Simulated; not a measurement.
{"material": "amorphous Al₀.₇Mg₀.₃O₁.₃₅ on monolayer WSe₂", "family": "amorphous insulators on monolayer channels", "design": {"channel": "WSe2", "host": "Al", "guest": "Mg", "share": 0.3, "nitrogen": 0}, "what": "one periodic stack of amorphous Al₀.₇Mg₀.₃O₁.₃₅ and monolayer WSe₂, with two interfaces", "formula": "Al44Mg19W12H8O89Se24", "method": "A stack is periodic, with one perfect trigonal prismatic sheet of 12 formula units between the two faces of a film of the insulator. The film was melted and quenched alone by the learned potential PET-MAD, with every mass set to 25 u, and four hydrogens on each face, which extra anions balance (two H₂O in an oxide). Restraints kept it within 21 Å, the anions apart, and each hydrogen on an anion near its face. That potential, with D3's dispersion, laid the sheet on the film and set the stack's height. Then r²SCAN+rVV10 relaxed its atoms for up to about eight steps at Γ, and r²SCAN at one other k-point lined up the sheet and the film's middle by the potentials at their atoms. The insulator's edges are medians over 6 cells of the glass alone, which PET-MAD quenched and r²SCAN relaxed. They are from PBE0 with 1/ε∞ of exact exchange, in one snapshot of PET-MAD's zero-point and 300 K vibrations. The sheet is cut from the 2H crystal, as r²SCAN+rVV10 relaxes that. Its edges are the free sheet's in HSE06, each moved as spin–orbit coupling moves r²SCAN's. The code is our DFT code, but for the crystal, the spin–orbit shifts and the glass's ε∞, which are VASP's.", "check_against_measurements": {"summary": "This method failed its check, against 20 barriers for holes by photoemission on MoS₂ and WS₂ of one or more layers. A change of insulator was 1.31 eV off (root mean square), where 0.5 was allowed and predicting no change gives 1.28. The values were 1.0 eV off, and the worst, one each of TiO₂ and ZnO, 2.5 eV. Three changes of channel on silica were 0.95 eV off, against 0.57. Six conduction edges by internal photoemission were from 0.4 eV too low to 1.4 eV too high. These figures are from before hydrogen was tethered to the anions in the melt. The channel's gap, which the barrier for electrons subtracts, is unchecked, as are the density, the permittivity and the bonds.", "properties": {}}, "caveats": ["The barriers rest on the dipoles of the film's faces, which the potential and the assumed amount of hydrogen set, and the standard errors leave that out. The potential feels no long-range field, and nothing keeps a film unpolarised. So a stack's barriers are for the film's middle, between faces whose own can differ by 2 eV. An insulator that is grown on a sheet may meet it quite differently, and its screening of the sheet's gap isn't included.", "A stack has a gap if r²SCAN gives it over 0.3 eV at its one k-point. The others are averaged in, and the mean is unsound if they are the majority.", "By our own rule, a cell is partly crystallised if its cations' strongest Bragg peak is over half a perfect crystal's. Glassy ones have 0.15 to 0.4 of it, and some lie between.", "The hybrid's gaps of these glasses can miss those of real films by about 2 eV either way. Silica's is 9.9 eV against a measured 8.9 (Afanas'ev and Stesmans, 2000).", "The quick quench leaves defects in some films, such as molecules of water, or silicon with under four anions."], "this_stack": {"electron_barrier_ev": 2.443, "hole_barrier_ev": 2.751, "r2scan_gap_at_one_k_point_ev": 2.283}, "mean_of_all_stacks": {"electron_barrier_ev": 1.828, "hole_barrier_ev": 3.365, "percent_with_a_gap": 100.0}, "partly_crystallised": false, "strongest_bragg_peak_of_the_cations": 0.184, "closest_pair_across_without_hydrogen": {"atoms": "Se–O", "angstrom": 3.1}, "hydrogens_on_no_anion": 0, "oxygens_with_two_or_more_hydrogens": 1, "quench_ps": 14.7, "structure_from_learned_potential": {"lattice_angstrom": [[11.424, 0.0, 0.0], [-5.712, 9.894, 0.0], [0.0, 0.0, 25.663]], "sites_fractional": [["W", 0.1705, 0.6899, 0.0643], ["Se", 0.8385, 0.3565, 0.9988], ["Se", 0.8374, 0.3576, 0.1279], ["W", 0.3382, 0.0223, 0.0639], ["Se", 0.005, 0.6898, 0.9989], ["Se", 0.0038, 0.6886, 0.1293], ["W", 0.1701, 0.1884, 0.064], ["Se", 0.839, 0.8551, 0.9995], ["Se", 0.8373, 0.855, 0.129], ["W", 0.3385, 0.5227, 0.0641], ["Se", 0.0043, 0.189, 0.9991], ["Se", 0.0038, 0.1888, 0.1291], ["W", 0.5024, 0.8528, 0.0636], ["Se", 0.1714, 0.5235, 0.001], ["Se", 0.171, 0.5226, 0.129], ["W", 0.5045, 0.3556, 0.0636], ["Se", 0.1709, 0.0218, 0.9994], ["Se", 0.1718, 0.0223, 0.1288], ["W", 0.6711, 0.6888, 0.0638], ["Se", 0.3369, 0.3552, 0.9992], ["Se", 0.3371, 0.355, 0.1281], ["W", 0.8393, 0.0218, 0.064], ["Se", 0.5045, 0.6878, 0.9987], ["Se", 0.5045, 0.6885, 0.1289], ["W", 0.6709, 0.191, 0.0634], ["Se", 0.3372, 0.8552, 0.9989], ["Se", 0.3378, 0.8552, 0.1283], ["W", 0.8381, 0.5236, 0.0635], ["Se", 0.5041, 0.189, 0.9987], ["Se", 0.5046, 0.1897, 0.1285], ["W", 0.0043, 0.8551, 0.0644], ["Se", 0.6712, 0.5223, 0.9988], ["Se", 0.6707, 0.522, 0.1284], ["W", 0.0037, 0.3555, 0.0642], ["Se", 0.6711, 0.0223, 0.0001], ["Se", 0.6698, 0.0213, 0.127], ["O", 0.4343, 0.5874, 0.5321], ["Mg", 0.5134, 0.8489, 0.6353], ["Al", 0.0262, 0.6481, 0.6256], ["O", 0.1255, 0.6119, 0.2977], ["O", 0.7007, 0.789, 0.4734], ["Al", 0.0537, 0.7075, 0.3162], ["O", 0.3294, 0.3785, 0.6845], ["O", 0.12, 0.7693, 0.5771], ["Al", 0.7775, 0.9582, 0.4482], ["Al", 0.5904, 0.393, 0.4672], ["O", 0.6908, 0.4058, 0.5807], ["Al", 0.748, 0.3587, 0.7323], ["O", 0.5744, 0.5444, 0.6267], ["O", 0.4409, 0.8941, 0.8312], ["O", 0.8592, 0.2502, 0.3203], ["O", 0.646, 0.9482, 0.5833], ["O", 0.4822, 0.806, 0.4763], ["Mg", 0.9321, 0.5894, 0.4101], ["Mg", 0.3129, 0.936, 0.5585], ["O", 0.1926, 0.2632, 0.455], ["O", 0.3561, 0.1349, 0.7161], ["O", 0.7915, 0.195, 0.2311], ["O", 0.3579, 0.8242, 0.7307], ["Mg", 0.2572, 0.1385, 0.6018], ["Al", 0.9264, 0.3314, 0.6153], ["Mg", 0.7002, 0.8299, 0.7247], ["Al", 0.5368, 0.9189, 0.5307], ["O", 0.4526, 0.3737, 0.2439], ["Al", 0.0472, 0.1458, 0.4193], ["Al", 0.787, 0.9871, 0.8382], ["O", 0.157, 0.1352, 0.7477], ["Al", 0.2563, 0.9962, 0.2775], ["O", 0.3897, 0.8201, 0.5728], ["O", 0.221, 0.5985, 0.4817], ["O", 0.9322, 0.5693, 0.4926], ["O", 0.3653, 0.3248, 0.3456], ["O", 0.7623, 0.4927, 0.7757], ["Mg", 0.6687, 0.1569, 0.4728], ["Al", 0.7575, 0.6311, 0.7996], ["Al", 0.4621, 0.551, 0.6719], ["Al", 0.1923, 0.0012, 0.7285], ["Mg", 0.536, 0.7624, 0.8441], ["Mg", 0.3022, 0.6274, 0.5568], ["O", 0.1113, 0.4231, 0.378], ["O", 0.8195, 0.1497, 0.8489], ["Mg", 0.5114, 0.1783, 0.6757], ["O", 0.9495, 0.9969, 0.8196], ["O", 0.6656, 0.8941, 0.7912], ["O", 0.4434, 0.2915, 0.5062], ["O", 0.102, 0.1059, 0.3617], ["Al", 0.6749, 0.297, 0.3793], ["O", 0.9552, 0.4933, 0.5903], ["Mg", 0.0052, 0.9696, 0.3039], ["Al", 0.6945, 0.1689, 0.2903], ["O", 0.3755, 0.593, 0.8241], ["O", 0.8446, 0.3919, 0.3995], ["O", 0.1035, 0.7667, 0.3833], ["O", 0.9518, 0.9983, 0.4574], ["O", 0.3373, 0.5263, 0.3121], ["Mg", 0.4815, 0.4605, 0.5577], ["O", 0.6032, 0.5662, 0.3335], ["O", 0.6206, 0.9946, 0.309], ["Al", 0.4773, 0.5414, 0.7899], ["O", 0.5035, 0.0515, 0.5165], ["Al", 0.1712, 0.4949, 0.3133], ["O", 0.8125, 0.6646, 0.4157], ["Mg", 0.5421, 0.9568, 0.7582], ["O", 0.8369, 0.2594, 0.5548], ["O", 0.2022, 0.1203, 0.2601], ["O", 0.7285, 0.0358, 0.4952], ["Mg", 0.9473, 0.5613, 0.8114], ["Al", 0.7837, 0.694, 0.4782], ["Al", 0.9068, 0.2598, 0.8003], ["O", 0.6926, 0.3283, 0.4911], ["O", 0.9055, 0.3938, 0.7718], ["O", 0.6816, 0.9247, 0.3894], ["O", 0.3032, 0.0343, 0.3431], ["Al", 0.5216, 0.6674, 0.4761], ["O", 0.6478, 0.1674, 0.7323], ["O", 0.3876, 0.6516, 0.6524], ["Al", 0.2006, 0.3168, 0.635], ["O", 0.0936, 0.3826, 0.636], ["Mg", 0.0397, 0.4397, 0.7066], ["O", 0.6395, 0.9552, 0.6924], ["O", 0.8686, 0.6392, 0.6505], ["O", 0.909, 0.7057, 0.8389], ["Mg", 0.5439, 0.2219, 0.5526], ["O", 0.6181, 0.1306, 0.4005], ["Al", 0.9399, 0.0375, 0.6326], ["Al", 0.2761, 0.161, 0.3713], ["O", 0.2157, 0.5203, 0.7397], ["O", 0.6346, 0.5472, 0.4974], ["Al", 0.4415, 0.5113, 0.358], ["O", 0.6235, 0.6343, 0.8278], ["O", 0.3881, 0.0124, 0.2397], ["O", 0.5484, 0.631, 0.7291], ["O", 0.3796, 0.8709, 0.3985], ["Mg", 0.2566, 0.8075, 0.7969], ["O", 0.4292, 0.5615, 0.4214], ["O", 0.5778, 0.3632, 0.4012], ["O", 0.9389, 0.7951, 0.5137], ["O", 0.8177, 0.8354, 0.3296], ["Al", 0.0005, 0.9695, 0.5192], ["O", 0.6381, 0.3725, 0.686], ["Al", 0.2004, 0.5099, 0.8092], ["Al", 0.7533, 0.9462, 0.3244], ["O", 0.2161, 0.8371, 0.4774], ["O", 0.8789, 0.6121, 0.3262], ["O", 0.8913, 0.0497, 0.2814], ["Al", 0.0568, 0.7314, 0.5133], ["Al", 0.276, 0.1845, 0.4864], ["Al", 0.5516, 0.9674, 0.3768], ["Al", 0.7739, 0.6709, 0.3498], ["Al", 0.277, 0.6661, 0.7002], ["Al", 0.77, 0.1324, 0.6955], ["O", 0.693, 0.8804, 0.8909], ["O", 0.0904, 0.8868, 0.6822], ["Al", 0.3285, 0.2703, 0.7351], ["Al", 0.9831, 0.8596, 0.8057], ["O", 0.2985, 0.3235, 0.5822], ["O", 0.8495, 0.3249, 0.6779], ["O", 0.1358, 0.6232, 0.8184], ["O", 0.8541, 0.7737, 0.7526], ["Al", 0.7974, 0.0834, 0.5614], ["Al", 0.9357, 0.3148, 0.3813], ["Mg", 0.5489, 0.3819, 0.3084], ["Al", 0.2474, 0.9201, 0.4042], ["O", 0.8445, 0.8871, 0.6662], ["Al", 0.9169, 0.7913, 0.6862], ["O", 0.1156, 0.6279, 0.6761], ["O", 0.9107, 0.1724, 0.4154], ["O", 0.1115, 0.138, 0.6433], ["Al", 0.3159, 0.7614, 0.4565], ["O", 0.1766, 0.0545, 0.5327], ["O", 0.0834, 0.3098, 0.8061], ["Al", 0.0345, 0.148, 0.7791], ["O", 0.8597, 0.1378, 0.6337], ["Mg", 0.2314, 0.457, 0.4423], ["Al", 0.6968, 0.4954, 0.6371], ["Al", 0.9421, 0.2176, 0.2693], ["O", 0.1497, 0.9068, 0.7878], ["O", 0.9206, 0.0244, 0.563], ["O", 0.4109, 0.1094, 0.6073], ["Al", 0.8294, 0.4258, 0.5373], ["O", 0.6317, 0.2693, 0.3115], ["Mg", 0.2804, 0.3366, 0.2762], ["O", 0.0928, 0.8579, 0.281], ["O", 0.1366, 0.4477, 0.8834], ["O", 0.4082, 0.3707, 0.7862], ["O", 0.8958, 0.1495, 0.745], ["O", 0.2752, 0.0845, 0.4325], ["O", 0.1084, 0.3443, 0.2691], ["H", 0.5, 0.4484, 0.2206], ["H", 0.3824, 0.9328, 0.2247], ["H", 0.1954, 0.1169, 0.2225], ["H", 0.7557, 0.1365, 0.2009], ["H", 0.1714, 0.5064, 0.9136], ["H", 0.6988, 0.9214, 0.9243], ["H", 0.4682, 0.9598, 0.8587], ["H", 0.1303, 0.3628, 0.8921]]}, "structure_after_r2scan": {"lattice_angstrom": [[11.424, 0.0, 0.0], [-5.712, 9.894, 0.0], [0.0, 0.0, 25.663]], "sites_fractional": [["W", 0.1454, 0.7019, 0.0642], ["Se", 0.8135, 0.3688, 0.9983], ["Se", 0.8127, 0.3693, 0.1287], ["W", 0.3153, 0.0351, 0.0639], ["Se", 0.9797, 0.7019, 0.9986], ["Se", 0.979, 0.7004, 0.1298], ["W", 0.1461, 0.2016, 0.0637], ["Se", 0.8152, 0.8671, 0.9991], ["Se", 0.8127, 0.8674, 0.1294], ["W", 0.3124, 0.5345, 0.0639], ["Se", 0.9796, 0.2013, 0.9984], ["Se", 0.9803, 0.2012, 0.1289], ["W", 0.477, 0.8651, 0.0634], ["Se", 0.145, 0.5359, 0.9997], ["Se", 0.1457, 0.5346, 0.1294], ["W", 0.4794, 0.3672, 0.0637], ["Se", 0.1464, 0.0338, 0.9993], ["Se", 0.1476, 0.0348, 0.1285], ["W", 0.6465, 0.7017, 0.0637], ["Se", 0.3128, 0.3678, 0.9988], ["Se", 0.3125, 0.3678, 0.1286], ["W", 0.8145, 0.0339, 0.0637], ["Se", 0.4789, 0.6999, 0.9983], ["Se", 0.4791, 0.7004, 0.1289], ["W", 0.6461, 0.2033, 0.0635], ["Se", 0.3119, 0.8673, 0.9984], ["Se", 0.3124, 0.8669, 0.1288], ["W", 0.8137, 0.5354, 0.0636], ["Se", 0.4797, 0.2016, 0.9982], ["Se", 0.4804, 0.2022, 0.1294], ["W", 0.9793, 0.8665, 0.0645], ["Se", 0.6464, 0.5348, 0.9985], ["Se", 0.6463, 0.5347, 0.1285], ["W", 0.9788, 0.3675, 0.064], ["Se", 0.6459, 0.0344, 0.9993], ["Se", 0.6444, 0.033, 0.1271], ["O", 0.4433, 0.5892, 0.5322], ["Mg", 0.5197, 0.8429, 0.6349], ["Al", 0.0317, 0.6447, 0.6259], ["O", 0.1325, 0.6114, 0.2963], ["O", 0.7054, 0.788, 0.4718], ["Al", 0.0572, 0.7044, 0.3145], ["O", 0.3349, 0.3749, 0.6868], ["O", 0.1234, 0.7663, 0.577], ["Al", 0.7827, 0.9583, 0.447], ["Al", 0.5959, 0.3907, 0.4685], ["O", 0.6964, 0.4031, 0.5813], ["Al", 0.7519, 0.3546, 0.7329], ["O", 0.5804, 0.542, 0.6279], ["O", 0.4455, 0.8891, 0.8335], ["O", 0.8638, 0.2484, 0.3196], ["O", 0.6503, 0.946, 0.5829], ["O", 0.4862, 0.804, 0.4756], ["Mg", 0.9369, 0.587, 0.4095], ["Mg", 0.3181, 0.9327, 0.5605], ["O", 0.1985, 0.26, 0.453], ["O", 0.3627, 0.1315, 0.719], ["O", 0.7963, 0.196, 0.2302], ["O", 0.3601, 0.8184, 0.7335], ["Mg", 0.2628, 0.1407, 0.5999], ["Al", 0.9314, 0.3277, 0.6159], ["Mg", 0.7053, 0.8267, 0.7249], ["Al", 0.5403, 0.9149, 0.5307], ["O", 0.455, 0.3791, 0.2398], ["Al", 0.0521, 0.1423, 0.4177], ["Al", 0.7902, 0.9833, 0.8386], ["O", 0.1624, 0.1321, 0.7495], ["Al", 0.2599, 0.9921, 0.2757], ["O", 0.3933, 0.8143, 0.5729], ["O", 0.2267, 0.595, 0.4804], ["O", 0.9368, 0.5658, 0.4927], ["O", 0.3725, 0.32, 0.3432], ["O", 0.7663, 0.4882, 0.7766], ["Mg", 0.6677, 0.1515, 0.4723], ["Al", 0.7625, 0.6274, 0.8002], ["Al", 0.4681, 0.5466, 0.6734], ["Al", 0.1982, 0.9978, 0.7303], ["Mg", 0.5403, 0.7619, 0.844], ["Mg", 0.3053, 0.6224, 0.5549], ["O", 0.114, 0.4203, 0.3769], ["O", 0.8202, 0.1451, 0.8494], ["Mg", 0.5144, 0.1744, 0.6765], ["O", 0.9526, 0.9927, 0.8208], ["O", 0.67, 0.8905, 0.7912], ["O", 0.4472, 0.2887, 0.5067], ["O", 0.1084, 0.1028, 0.3604], ["Al", 0.6763, 0.2959, 0.3791], ["O", 0.9613, 0.4902, 0.5907], ["Mg", 0.0085, 0.9658, 0.3028], ["Al", 0.7, 0.1693, 0.29], ["O", 0.383, 0.5923, 0.8236], ["O", 0.847, 0.3889, 0.3986], ["O", 0.1067, 0.7635, 0.3813], ["O", 0.9567, 0.9964, 0.4566], ["O", 0.3412, 0.5215, 0.3125], ["Mg", 0.4881, 0.4614, 0.5585], ["O", 0.6081, 0.5618, 0.3315], ["O", 0.6243, 0.9939, 0.3076], ["Al", 0.485, 0.5386, 0.7912], ["O", 0.5061, 0.0474, 0.5175], ["Al", 0.1759, 0.4929, 0.3126], ["O", 0.8172, 0.6627, 0.4145], ["Mg", 0.5457, 0.9533, 0.7586], ["O", 0.8431, 0.2564, 0.5553], ["O", 0.2115, 0.1198, 0.2582], ["O", 0.7327, 0.034, 0.4946], ["Mg", 0.9516, 0.557, 0.8128], ["Al", 0.7883, 0.693, 0.477], ["Al", 0.909, 0.2555, 0.8011], ["O", 0.6969, 0.3242, 0.4919], ["O", 0.91, 0.3903, 0.7723], ["O", 0.6861, 0.9238, 0.3881], ["O", 0.3065, 0.0286, 0.3413], ["Al", 0.527, 0.666, 0.4753], ["O", 0.653, 0.1635, 0.7335], ["O", 0.3943, 0.6482, 0.655], ["Al", 0.2064, 0.315, 0.637], ["O", 0.0977, 0.3785, 0.6379], ["Mg", 0.0434, 0.4357, 0.7072], ["O", 0.6429, 0.9511, 0.6926], ["O", 0.8741, 0.6358, 0.6513], ["O", 0.9135, 0.7013, 0.8399], ["Mg", 0.5489, 0.2193, 0.5534], ["O", 0.6209, 0.1285, 0.3993], ["Al", 0.9452, 0.0347, 0.6328], ["Al", 0.2827, 0.1571, 0.3697], ["O", 0.2182, 0.516, 0.7411], ["O", 0.6412, 0.5462, 0.4975], ["Al", 0.4476, 0.5058, 0.3576], ["O", 0.6303, 0.6324, 0.8295], ["O", 0.3903, 0.005, 0.2371], ["O", 0.5566, 0.6259, 0.7304], ["O", 0.3836, 0.8676, 0.3974], ["Mg", 0.2599, 0.8002, 0.7998], ["O", 0.4352, 0.5583, 0.4207], ["O", 0.5801, 0.3605, 0.4027], ["O", 0.9437, 0.7932, 0.5126], ["O", 0.8201, 0.8321, 0.3281], ["Al", 0.005, 0.9676, 0.5185], ["O", 0.6421, 0.3687, 0.6868], ["Al", 0.2065, 0.5048, 0.8102], ["Al", 0.7578, 0.9444, 0.3234], ["O", 0.2183, 0.832, 0.4762], ["O", 0.8825, 0.6095, 0.3239], ["O", 0.8958, 0.0483, 0.2803], ["Al", 0.0607, 0.7287, 0.513], ["Al", 0.2824, 0.1811, 0.4844], ["Al", 0.5553, 0.9652, 0.3757], ["Al", 0.7783, 0.6679, 0.3485], ["Al", 0.2814, 0.6622, 0.7016], ["Al", 0.7744, 0.1284, 0.6959], ["O", 0.6932, 0.8814, 0.8926], ["O", 0.0959, 0.8841, 0.6839], ["Al", 0.3344, 0.2667, 0.7374], ["Al", 0.9875, 0.8555, 0.8068], ["O", 0.3059, 0.3273, 0.5841], ["O", 0.8528, 0.3207, 0.6784], ["O", 0.1389, 0.6138, 0.8223], ["O", 0.8601, 0.7702, 0.7535], ["Al", 0.8023, 0.0804, 0.561], ["Al", 0.9385, 0.3117, 0.3811], ["Mg", 0.5542, 0.3812, 0.303], ["Al", 0.2504, 0.9154, 0.4029], ["O", 0.8505, 0.8843, 0.6668], ["Al", 0.9227, 0.7883, 0.6869], ["O", 0.1208, 0.6248, 0.6767], ["O", 0.9148, 0.1677, 0.4137], ["O", 0.1171, 0.1356, 0.6433], ["Al", 0.32, 0.7587, 0.4558], ["O", 0.1814, 0.055, 0.5313], ["O", 0.0855, 0.3057, 0.8083], ["Al", 0.0386, 0.1447, 0.7802], ["O", 0.8638, 0.1337, 0.6343], ["Mg", 0.2361, 0.454, 0.4406], ["Al", 0.702, 0.4919, 0.6378], ["Al", 0.9463, 0.2164, 0.2685], ["O", 0.1544, 0.902, 0.7895], ["O", 0.9247, 0.0204, 0.563], ["O", 0.4143, 0.1082, 0.608], ["Al", 0.8349, 0.4231, 0.5378], ["O", 0.6363, 0.2695, 0.3107], ["Mg", 0.2832, 0.3338, 0.2756], ["O", 0.0959, 0.8549, 0.279], ["O", 0.18, 0.4435, 0.8875], ["O", 0.4129, 0.3671, 0.7889], ["O", 0.9007, 0.1464, 0.7458], ["O", 0.2819, 0.0809, 0.431], ["O", 0.1125, 0.3429, 0.268], ["H", 0.5013, 0.4642, 0.2219], ["H", 0.4091, 0.932, 0.2402], ["H", 0.2009, 0.117, 0.2207], ["H", 0.7581, 0.1339, 0.2013], ["H", 0.2586, 0.5014, 0.9084], ["H", 0.6889, 0.9359, 0.9203], ["H", 0.4729, 0.9567, 0.8602], ["H", 0.1717, 0.3548, 0.8876]]}, "definitions": "The barrier for holes is the channel's valence edge less the insulator's, and that for electrons is the insulator's conduction edge less the channel's. By our own rule, the glass's valence edge passes over one filled level for every 20 anions, which in oxides usually puts it 0.2 to 0.7 eV under the highest, and with nitrogen can put it further. Its conduction edge passes over up to as many empty levels that are spread over fewer than ten atoms.", "run_times": ["r²SCAN and HSE06 on the channel in our DFT code, 2 runs (3 to 12 atoms): 24 to 45 s each on 16 vCPUs (AMD EPYC, Intel Xeon).", "melt, quench and vibrations of the glass with PET-MAD, 6 runs (127 atoms): 1,155 to 2,069 s each on 4 vCPUs (AMD EPYC, Intel Xeon).", "r²SCAN relaxation of the glass in our DFT code, 6 runs (127 atoms): 81 to 301 s each on 16 vCPUs (AMD EPYC, Intel Xeon).", "levels of the glass in our DFT code, once with HSE06 and twice with dielectric-dependent PBE0, 6 runs (127 atoms): 262 to 543 s each on 16 vCPUs (Intel Xeon).", "melt and quench of the film with PET-MAD, 16 runs (160 atoms): 1,743 to 3,403 s each on 4 vCPUs (AMD EPYC, Intel Xeon).", "relaxation of the sheet on the film with PET-MAD and D3, 16 runs (196 atoms): 512 to 1,258 s each on 4 vCPUs (AMD EPYC).", "r²SCAN+rVV10 relaxation of the stack in our DFT code, 16 runs (196 atoms): 67 to 188 s each on 16 vCPUs (AMD EPYC, Intel Xeon)."]}